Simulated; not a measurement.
{"formula": "MgScGaO4", "space_group": "Imma", "property": "relaxed structure and formation energy", "method": {"name": "r²SCAN", "program": "dft", "known_error": "On oxides and halides in our tests, it missed measured formation enthalpies by 0.07 eV per atom and volumes by 1% on average. Its competing phases and elements may have used any of our builds. Put on one zero, their energies agreed within 0.13 meV per atom in nine of ten, but about one magnetic run in fifty ended in another state."}, "notes": ["A learned potential took the relaxation's first steps, and DFT finished it. No distortion of lower symmetry was looked for, except any that an order of spins or orbitals brings, so the crystal may be unstable against one.", "The hull is built from a list of measured and predicted phases of these elements, in the same method. Most of those were relaxed by a learned potential and then loosely by DFT, which in a few left the potential's cell as it was.", "In our tests the cohesive energies of 22 transition metals missed by 0.4 eV per atom on average, and a compound carries its elements' errors in proportion.", "A label such as O1 counts that element's sites, in the structure's order.", "Our list of phases has no other structure of this formula, so none was compared.", "The gap in r²SCAN is typically 20 to 30% too narrow, by our tests."], "values": {"formation_energy_eV_per_atom": -2.963, "energy_above_hull_meV_per_atom": 36, "cohesive_energy_eV_per_atom": 5.81, "band_gap_eV": 3.63, "gap_is_direct": true, "least_direct_gap_eV": 3.63, "density_g_per_cm3": 4.42, "volume_Å3_per_atom": 10.89, "magnetic_order": "none", "dimensions_of_bonding": 3, "is_polar": false, "nearest_neighbours_Å": {"Ga–O": 1.88, "Mg–O": 2.09, "Sc–O": 2.09}, "neighbours": {"Mg": "6 O at 2.09 Å [MgO₆ octahedron]", "Sc": "6 O (2 at 2.09 and 4 at 2.10 Å) [ScO₆ octahedron]", "Ga": "4 O (2 at 1.88 and 2 at 1.89 Å) [GaO₄ tetrahedron]", "O1": "1 Ga at 1.88 Å, 1 Sc at 2.09 Å and 2 Mg at 2.09 Å", "O2": "1 Ga at 1.89 Å, 1 Mg at 2.09 Å and 2 Sc at 2.10 Å"}, "shortest_distances_of_other_pairs_Å": {"Mg–Mg": 2.97, "Mg–Sc": 3.0, "Sc–Sc": 3.03, "Sc–Ga": 3.48, "Mg–Ga": 3.53, "Ga–Ga": 3.6}, "lowest_mixture_of_other_formulas": [{"formula": "MgGa2O4", "space_group": "P4_122", "share_of_atoms": 0.5, "formation_energy_eV_per_atom": -2.393, "structure_is_from": "OQMD"}, {"formula": "Sc2O3", "space_group": "Ia-3", "share_of_atoms": 0.357, "formation_energy_eV_per_atom": -3.857, "structure_is_from": "the Materials Project"}, {"formula": "MgO", "space_group": "Fm-3m", "share_of_atoms": 0.143, "formation_energy_eV_per_atom": -2.973, "structure_is_from": "the Materials Project"}], "energy_above_that_mixture_meV_per_atom": 36}, "structure": {"cell": {"a": 5.943, "b": 6.068, "c": 8.454}, "sites": [["Mg", "4c", 0.25, 0.25, 0.25], ["Sc", "4a", 0, 0, 0], ["Ga", "4e", 0, 0.25, 0.6293], ["O", "8h", 0, 0.007, 0.2468], ["O", "8i", 0.2435, 0.25, 0.0031]], "relaxed_in": "r²SCAN", "before_relaxation": {"source": "a calculated one from the Alexandria database", "space_group": "Imma", "cell": {"a": 6.009, "b": 6.133, "c": 8.551}, "sites": [["Mg", "4c", 0.25, 0.25, 0.25], ["Sc", "4a", 0, 0, 0], ["Ga", "4e", 0, 0.25, 0.6295], ["O", "8h", 0, 0.0072, 0.2462], ["O", "8i", 0.2426, 0.25, 0.0031]]}}, "notes_on_the_results": {"notes": ["Through its 6 O, Mg shares edges with 2 Mg and 4 Sc, and corners with 6 Ga. Through its 6 O, Sc shares edges with 4 Mg and 2 Sc, and corners with 6 Ga. Through its 4 O, Ga shares corners with 6 Mg and 6 Sc.", "The formation energy is relative to hcp Mg, hcp Sc (ferromagnetic in r²SCAN, unlike the real metal; the moments lower that metal by about 40 meV per Sc atom), α-Ga and O₂ molecules.", "No moments survive from a start with parallel spins.", "The band gap is direct, at Γ."]}, "run_times": {"relaxation_and_ground_state": ["The learned potential PET-MAD, first guess at the structure, which DFT may not use (14 atoms): 13 s on 4 vCPUs (AMD EPYC).", "r²SCAN single point, 2 runs (14 atoms): 15 s (288 k-points) and 17 s (4×4×4 k-mesh, spin-polarised) on 4 vCPUs (AMD EPYC).", "r²SCAN relaxation (14 atoms, 4×4×4 k-mesh, 4 steps): 12 s on 4 vCPUs (AMD EPYC).", "r²SCAN single point with band energies, 3 runs (14 atoms, 4×4×4 k-mesh): from 8 s (bands at 7 k-points) to 18 s (bands at 92 k-points) on 4 vCPUs (AMD EPYC), summing to 35 s.", "Together these used 6.1 vCPU-minutes."]}}